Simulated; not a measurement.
{"formula": "La2GaBi4", "space_group": "P-4m2", "property": "orbital make-up of the electronic states", "method": {"name": "r²SCAN+rVV10, with Löwdin's projections of the states", "program": "our DFT code", "known_error": "In our tests on 61 crystals, our DFT code and VASP agreed within 0.05 eV on a centre and 1 point on a share nine times in ten, but another choice of orbitals often changes a share by 10 to 60% of itself, and typically moves a centre by 0.1 eV, or by 0.3 for an early metal's d and 0.7 for a metal's p."}, "notes": ["Our DFT code projects the states on free atoms' orbitals, made orthogonal by Löwdin's method, and our own script averages over energy, so counts and shares are approximate.", "A shell's centre is the mean energy of the middle 80% of its filled states, over all its element's atoms, and its marks are the means around their 10% and 90% points. Its count includes its share of the bonds, so a formally empty shell has one too.", "Energies are from the Fermi level, and states are counted down to −12 eV, or −17 for La 5d, Ga 4s, Ga 4p, Bi 6s and Bi 6p. A shell may have gaps between its marks, so its centre is a mean and needn't be a level. Weight in a distant band can pull a mark far out, and the centre too.", "Densities of states are of both spins, and are converged to about 5%, except beside narrow peaks and in dips. Those at the Fermi level are averaged over about 0.1 eV, so beside a steep edge they take in its tail.", "The rest of the states lies in shells that aren't named, such as most elements' outer s, or in no orbital, as between the atoms. Most metals' empty p shells aren't projected on, so their neighbours' counts and shares take in part of that weight.", "The d shell of La is wide enough to take in part of the neighbours' states, so its weight in the filled states and at the Fermi level can be too high.", "The f shell of La is empty in the free atom, so its count is mixed in from other states, and its weight in the filled states and at the Fermi level depends much on the projection.", "These states are calculated without spin–orbit coupling, which would split Bi 6p."], "values": {"filled_shells": {"La 5d": {"electrons_per_atom": 2.1, "centre_eV": null, "lower_mark_eV": null, "upper_mark_eV": -0.8}, "La 4f": {"electrons_per_atom": 0.2, "centre_eV": -1.44, "lower_mark_eV": -4.5, "upper_mark_eV": -0.2}, "Ga 4s": {"electrons_per_atom": 1.2, "centre_eV": -6.96, "lower_mark_eV": -11.1, "upper_mark_eV": -3.9}, "Ga 4p": {"electrons_per_atom": 2.0, "centre_eV": null, "lower_mark_eV": null, "upper_mark_eV": -1.2}, "Bi 6s": {"electrons_per_atom": 1.7, "centre_eV": -10.95, "lower_mark_eV": -12.0, "upper_mark_eV": -7.1}, "Bi 6p": {"electrons_per_atom": 3.3, "centre_eV": -2.51, "lower_mark_eV": -5.1, "upper_mark_eV": -0.9}}, "states_at_the_fermi_level_per_eV_per_atom": 0.3, "mean_states_per_eV_per_atom_in_ranges_from_the_fermi_level": {"−1.5 to 0 eV": 0.47, "−0.3 to 0 eV": 0.34, "0 to 0.3 eV": 0.28, "0 to 1.5 eV": 0.67}, "shares_at_the_fermi_level_percent": {"Bi 6p": 44, "La 5d": 27, "Ga 4p": 7, "La 4f": 7, "Bi 6s": 6, "Ga 4s": 4, "the rest": 5}, "states_at_the_fermi_level_per_eV_per_atom_of_its_element": {"La 5d": 0.28, "La 4f": 0.068, "Ga 4s": 0.078, "Ga 4p": 0.15, "Bi 6s": 0.03, "Bi 6p": 0.23}}, "structure": {"cell": {"a": 4.624, "c": 10.126}, "sites": [["La", "2g", 0, 0.5, 0.2459], ["Ga", "1a", 0, 0, 0], ["Bi", "1c", 0.5, 0.5, 0.5], ["Bi", "1d", 0, 0, 0.5], ["Bi", "2g", 0, 0.5, 0.8405]], "relaxed_in": "r²SCAN+rVV10", "starting_structure": "a calculated one from the Alexandria database"}, "ground_state": {"method": "r²SCAN+rVV10", "program": "our DFT code", "energy_above_hull_meV_per_atom": 37, "magnetic_order": "none"}, "notes_on_the_results": {"notes": ["Part of La 5d lies far down, among the s bands, which pull its lower mark down to −8.7 eV, and can pull its centre too, which comes out at −2.55 eV, so neither is given as a value.", "Part of Ga 4p lies far down, among the s bands, which pull its lower mark down to −11.1 eV, and can pull its centre too, which comes out at −3.87 eV, so neither is given as a value.", "Within 1.5 eV of the Fermi level the density of states, per eV and atom and averaged over about 0.1 eV, is highest (1.35) at the upper end of that range. Within 1.5 eV of the Fermi level it is lowest (0.25) at +0.15 eV."]}, "run_times": {"this_property": ["Our DFT code, r²SCAN+rVV10 single point with density of states (7 atoms, 256 k-points, 1,372-point k-mesh for the density of states): 28 s on 16 vCPUs (AMD EPYC)."]}}